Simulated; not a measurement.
{"formula": "Cu2In2SeS3", "space_group": "C2", "property": "effective masses", "method": {"name": "r²SCAN without spin–orbit coupling or phonons, as the bare bands' conductivity masses, averaged over each edge's carriers at 300 K", "program": "The DFT code and BoltzTraP2 26.3.1"}, "notes": ["A carrier's mass is the harmonic mean over directions.", "The distance to the next band is the least at one k-point, among the states within 0.1 eV of the edge.", "A density-of-states mass gives the effective density of states at 300 K, and can lie under the conductivity mass where a band isn't parabolic.", "The remaining notes are on the crystal's structure and ground state.", "r²SCAN puts Cu's and Ag's filled d levels too high, so such a compound's gap is typically 0.6 to 1.1 eV too narrow, and can close."], "caution": "Some of these results are doubtful; see the notes after them.", "structure": {"cell": {"a": 12.567, "b": 5.592, "c": 5.586, "beta": 116.3}, "sites": [["Cu", "4c", 0.1324, 0, 0.3984], ["In", "4c", 0.1263, 0.4806, 0.8718], ["Se", "2a", 0, 0.7727, 0], ["S", "2b", 0, 0.2086, 0.5], ["S", "4c", 0.25, 0.7367, 0.7243]], "relaxed_in": "r²SCAN", "starting_structure": "a calculated one from the Open Quantum Materials Database"}, "values": {"electron_mass_mₑ": 0.087, "electron_masses_by_direction_mₑ": {"along b": 0.084, "at 31° from c": 0.085, "at 31° from the normal to the bc plane": 0.094}, "electron_density_of_states_mass_mₑ": 0.077, "effective_density_of_conduction_states_at_300_K_per_cm3": 5.4e+17, "conduction_bottom_at": "Γ", "distance_to_the_next_conduction_band_eV": 1.81, "hole_mass_mₑ": 0.91, "hole_masses_by_direction_mₑ": {"at 17° from a": 0.6, "along b": 0.98, "at 17° from the normal to the ab plane": 1.7}, "hole_density_of_states_mass_mₑ": 1.4, "effective_density_of_valence_states_at_300_K_per_cm3": 4e+19, "valence_top_at": "Γ", "distance_to_the_next_valence_band_eV": 0.01}, "ground_state": {"method": "r²SCAN", "program": "dft", "energy_above_hull_meV_per_atom": 3, "magnetic_order": "none"}, "notes_on_the_results": {"notes": ["The gap of these bands, 0.29 eV, is well under HSE06's with spin–orbit coupling, 1.08, so a light band's mass is probably too light."], "on_the_method": {"known_error": "These bands' gap is far from HSE06's, which our tests don't cover, and a light band's mass can then be off by a factor of two or more."}}, "run_times": {"this_property": ["r²SCAN single point with band energies (8 atoms, 128 k-points, bands at 86 k-points): 35 s on 4 vCPUs (AMD EPYC).", "r²SCAN single point with band energies, 4 runs (8 atoms, 128 k-points): from 19 s (bands at 286 k-points) to 21 s (bands at 265 k-points) on 16 vCPUs, summing to 79 s.", "BoltzTraP2, band interpolation and Boltzmann transport (8 atoms, 4 bands, 613 irreducible k-points): 6 s on 4 vCPUs (AMD EPYC).", "Together these used 24 vCPU-minutes."]}}